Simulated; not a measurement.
{"formula": "AgCuSbO4", "space_group": "Imma", "property": "magnetic ground state among collinear orders", "method": {"name": "r²SCAN+U (U = 3 eV on Cu)", "program": "dft", "known_error": "It can choose the wrong order, or give one to a crystal that really has none, and on three antiferromagnets of divalent Cu in our tests, r²SCAN with a U made the strongest coupling 1.3 to 1.9 times the measured one. Its competing phases and elements may have used any of our builds. Put on one zero, their energies agreed within 0.13 meV per atom in nine of ten, but about one magnetic run in fifty ended in another state."}, "notes": ["The moments are spins alone, and a site's is that within a sphere whose radius is about 0.4 of its atom's shortest bond.", "A label such as O1 counts that element's sites, in the structure's order.", "The values with spin–orbit coupling rest on a further run, with no atom moved and the spins started along c. All the others leave it out.", "In our tests on ten oxides and oxychlorides of divalent Cu, the gap in r²SCAN with a U missed measured ones by 0.4 eV on average, and was from 1.0 too narrow to 0.4 too wide.", "Where Cu is beyond divalent, the gap and the moments can be false: r²SCAN with a U gave both to LaCuO₃, whose films are paramagnetic metals (Wang et al., arXiv:2504.07369, 2025)."], "caution": "Some of these results are doubtful; see the notes after them.", "structure": {"cell": {"a": 5.695, "b": 6.17, "c": 10.211}, "sites": [["Ag", "4e", 0, 0.25, 0.6753], ["Cu", "4c", 0.25, 0.25, 0.25], ["Sb", "4a", 0, 0, 0], ["O", "8h", 0, 0.0429, 0.1948], ["O", "8i", 0.2283, 0.25, 0.9916]], "relaxed_in": "r²SCAN+U (U = 3 eV on Cu)", "starting_structure": "a calculated one from the Alexandria database"}, "values": {"magnetic_order": "ferromagnetic", "kind_of_order_is_decided_in_this_method": false, "net_moment_μB_per_formula_unit": 1.0, "magnetisation_T": 0.13, "site_moments_μB": {"Cu": 0.67, "O1": 0.15}, "with_spin_orbit": {"sizes_of_spin_moments_μB": {"Cu": 0.67}, "net_spin_moment_μB_per_formula_unit": 1.0}, "without_it_on_the_same_k_points": {"sizes_of_spin_moments_μB": {"Cu": 0.67}, "net_spin_moment_μB_per_formula_unit": 1.0}, "list_of_orders": [{"order": "spins opposed in none of the Cu–Cu pairs at 2.85 Å, half at 5.97 Å and all at 6.17 Å", "energy_meV_per_magnetic_atom": -0.2}, {"order": "parallel spins", "energy_meV_per_magnetic_atom": 0}, {"order": "spins opposed in none of the Cu–Cu pairs at 2.85 Å, all at 5.97 Å and none at 6.17 Å", "energy_meV_per_magnetic_atom": 0.4}, {"order": "spins opposed in half of the Cu–Cu pairs at 2.85 Å, half at 5.97 Å and all at 6.17 Å", "energy_meV_per_magnetic_atom": 5.5}, {"order": "spins opposed in all of the Cu–Cu pairs at 2.85 Å, all at 5.97 Å and none at 6.17 Å", "energy_meV_per_magnetic_atom": 13.2}]}, "ground_state": {"method": "r²SCAN+U", "program": "dft", "energy_above_hull_meV_per_atom": 48}, "notes_on_the_results": {"notes": ["By their coarse meshes of k-points, the list's energies can be several meV off.", "The magnetic order is undecided, since the lowest states are too close to rank with confidence. One of them has opposed spins and no net moment, and the values are for another.", "No state is clearly lower than this one, of those found from nine collinear starts. The list's distances and energies, per Cu, are from rougher runs with fewer k-points, on the structure relaxed from parallel spins. With the full k-points, and relaxed only where that promised a gain, the best other state lies 0.2 meV per Cu lower. That is so slight that parallel spins are shown by convention. The list leaves out further states, from +5.9 up.", "The electrons with a U may settle in several states, and this is the lowest that a search found in this cell."]}}